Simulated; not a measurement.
{"formula": "FeInZrSe3", "space_group": "Cmcm", "property": "band gap", "method": {"name": "HSE06, without phonons or spin–orbit coupling", "program": "dft", "known_error": "In our tests HSE06 left no gap in two magnets that are measured to have one of about 1 eV or more."}, "notes": ["The calculation keeps the crystal's symmetry, so it could miss a gap that needs orbitals or charges to order, or atoms to pair.", "The remaining notes are on the crystal's structure and ground state.", "Without a U, r²SCAN can turn an insulating sulfide or selenide with moments into a metal, as r²SCAN did GaV₄S₈ in our tests, though most such metals had no gap in HSE06 either.", "r²SCAN can give a metal moments that are too large, or that the real one lacks, and can choose the wrong order.", "r²SCAN puts the magnetic metals Cr, Fe and Co too low in energy beside many of their compounds, so this crystal's energy above the hull may be too high."], "caution": "The crystal's structure or ground state is in some doubt; see the notes after the results.", "structure": {"cell": {"a": 3.835, "b": 14.761, "c": 10.067}, "sites": [["Fe", "4c", 0, 0.47, 0.25], ["In", "4c", 0, 0.7527, 0.25], ["Zr", "4a", 0, 0, 0], ["Se", "4c", 0, 0.0748, 0.25], ["Se", "8f", 0, 0.3734, 0.0558]], "relaxed_in": "r²SCAN", "starting_structure": "a calculated one from the Alexandria database"}, "values": {"band_gap_eV": 0.0}, "ground_state": {"method": "r²SCAN", "program": "dft", "energy_above_hull_meV_per_atom": 124, "band_gap_eV": 0.0, "magnetic_order": "antiferromagnetic", "kind_of_order_is_decided_in_this_method": false}, "notes_on_the_results": {"notes": ["The valence and conduction bands overlap, by at least 0.32 eV.", "The remaining notes are on the crystal's structure and ground state.", "The magnetic order is undecided, since the lowest states are too close to rank with confidence."]}, "run_times": {"this_property": ["HSE06 single point with band energies, 2 runs (24 atoms, 32 k-points, bands at 11 k-points, spin-polarised): 3.1 to 5.5 min each on 32 vCPUs (Intel Xeon).", "PBEsol+U single point, 2 runs (24 atoms, 6 k-points, spin-polarised): 16 s each on 4 vCPUs (Intel Xeon).", "PBEsol+U search for the lowest filling of the orbitals (24 atoms, 6 k-points, spin-polarised, light settings): 4.2 min on 4 vCPUs (Intel Xeon).", "Together these used 4.9 vCPU-hours."]}}